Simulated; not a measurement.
{"material": "TiOs", "space_group": "Pm-3m (221)", "method": "Plane-wave PAW DFT in our DFT code, on a perfect, fully ordered crystal, which may really be disordered, or stable only at another pressure or temperature. The main method, r²SCAN, relaxed it at 0 K within its space group, and searched its primitive cell for a lower electronic or magnetic state. Its Fermi surface is in r²SCAN, PBEsol, LAK (the meta-GGA of Lebeda, Aschebrock and Kümmel), HSE06 and r²SCAN with spin–orbit coupling, all from that structure and any moments, with no further search. Spin–orbit coupling is left out unless it's named. The interpolated bands were cut into sheets at a row of energies, for a thermal mean at 295 K, and Chambers's formula was summed over the electrons' semiclassical orbits on them, without magnetic breakdown. Except in any section on phonons, the scattering isn't calculated. Every state is assumed to have either the same mean free path λ or the same relaxation time, whose size then cancels from the weak-field Hall coefficient.", "definitions": "The Hall tensor R is that of E = (R B) × J, and is negative for electrons. Its mean is a third of its trace. The Hall density is 1/|eR|, from that mean, and counts the carriers only for a single round pocket. ρλ is the resistivity times an equal path, and its mean is that of the mean conductivity. The Hall mobility is the size of the mean R over the mean resistivity, so in an anisotropic metal it mixes directions. It's left out where the anisotropy is extreme, or puts it above the mobility for every choice of axes. The ballistic conductance is per area of the named plane. x lies along a, y in the plane of a and b, and z at right angles to both.", "tests": "Our tests, as shares of a Hall tensor's largest component (or of 0.5e-10 m³/C, if that is more), for assumed scattering: in the main method, finer meshes and sheets moved about 4,000 metals' tensors at 0 K by a median 0.3%, about one in 100 by over 10%, and the worst by 56%. Our own sum over the triangles stands in for the orbits where the usual sheets failed, where ρλ differs over tenfold between directions, or where the tensors at 0 and 295 K lie very far apart. In PBEsol, VASP with BoltzTraP2 repeated 131 cells of up to 8 atoms within a median 2.5% for equal paths and 5% for equal times, though a tenth were over about 20% off, and the worst 73%. The finer settings moved the mean transverse magnetoresistance at 100 T nm by a median 0.3% of itself and up to 20%, where it's over 0.001%. HSE06's k-mesh is twice as coarse as the others', and neither it nor the phonons' meshes were tested.", "lab_check": "Our Hall coefficients missed their lab check, which was fixed beforehand for equal paths. In 15 nonmagnetic compounds at room temperature, two of them silicides and none an aluminide, the main method's differed from the measured ones by a median 59%, with one sign wrong, and 5 of 14 elements' signs were wrong too. For equal times the compounds' differed by 57%, with no sign wrong. With the phonons' own scattering they differed by 39%, with no sign wrong, in the 14 that gave a value. Most of the measurements are of films or were read off figures, and three doubtful ones were left out. Other studies of three of our worst misses, which we looked for only afterwards, differ from those used by up to tenfold and lie nearer to ours, so these figures may overstate our errors up to twofold.", "series": ["Crystals in Pm-3m with 1 Os and 1 X in the primitive cell: Hall coefficients", "Crystals in Pm-3m with 1 Ti and 1 X in the primitive cell: Hall coefficients"], "with_the_phonons'_scattering": {"method": "The linearised Boltzmann equation was solved at 295 K, at each functional's own 0 K lattice and without spin–orbit coupling, with harmonic phonons and their couplings from density-functional perturbation theory. It leaves out thermal expansion, anharmonicity, defects and all other scattering. The mean free path is ρλ over the resistivity, averaged over three axes.", "by_method": {"r²SCAN": {"Hall_coefficient_1e-10_m3_C": 13.3, "resistivity_uohm_cm": 4.26, "mean_free_path_nm": 51.5, "Hall_mobility_cm2_V_s": 310.0, "cell_lengths_A": [3.081, 3.081, 3.081]}, "PBEsol": {"Hall_coefficient_1e-10_m3_C": 10.2, "resistivity_uohm_cm": 3.86, "mean_free_path_nm": 47.1, "Hall_mobility_cm2_V_s": 270.0, "cell_lengths_A": [3.062, 3.062, 3.062]}, "RPBE": {"Hall_coefficient_1e-10_m3_C": 12.7, "resistivity_uohm_cm": 4.47, "mean_free_path_nm": 46.8, "Hall_mobility_cm2_V_s": 280.0, "cell_lengths_A": [3.111, 3.111, 3.111]}}, "the_resistivity's_lab_check": "This method missed its lab check. At room temperature the main method differed from the measured phonon-limited resistivities of 10 compounds by a factor of 1.6 on average (7 too low). Studies of one compound can differ by 70%. It differed from 16 less certain values, most of which include defects' resistance, by a factor of 1.9 on average (15 too low)."}, "Hall_coefficient_at_295_K_for_assumed_scattering_1e-10_m3_C": {"r²SCAN": {"equal_mean_free_paths": 3.5, "equal_relaxation_times": 6.06}, "PBEsol": {"equal_mean_free_paths": 2.87, "equal_relaxation_times": 5.24}, "LAK": {"equal_mean_free_paths": 4.7, "equal_relaxation_times": 6.75}, "HSE06": {"equal_mean_free_paths": 6.61, "equal_relaxation_times": 9.54}, "r²SCAN with spin–orbit coupling": {"equal_mean_free_paths": 2.61, "equal_relaxation_times": 4.06}}, "its_mean_for_equal_paths": {"sign": "All 5 methods with a value have it positive, though they share that assumption.", "range_across_methods_1e-10_m3_C": 4.0, "as_percent_of_their_mean_size": 99.0}, "from_that_mean": {"r²SCAN": {"sign": "as of holes", "Hall_density_1e22_per_cm3": 1.78, "Hall_density_per_atom": 0.261, "Hall_mobility_for_each_nm_of_path_cm2_V_s": 1.6}, "PBEsol": {"sign": "as of holes", "Hall_density_1e22_per_cm3": 2.17, "Hall_density_per_atom": 0.318, "Hall_mobility_for_each_nm_of_path_cm2_V_s": 1.51}, "LAK": {"sign": "as of holes", "Hall_density_1e22_per_cm3": 1.33, "Hall_density_per_atom": 0.194, "Hall_mobility_for_each_nm_of_path_cm2_V_s": 1.75}, "HSE06": {"sign": "as of holes", "Hall_density_1e22_per_cm3": 0.945, "Hall_density_per_atom": 0.138, "Hall_mobility_for_each_nm_of_path_cm2_V_s": 1.94}, "r²SCAN with spin–orbit coupling": {"sign": "as of holes", "Hall_density_1e22_per_cm3": 2.39, "Hall_density_per_atom": 0.35, "Hall_mobility_for_each_nm_of_path_cm2_V_s": 1.09}}, "by_band_in_r²SCAN_for_equal_paths": {"about": "The bands near the Fermi level, upwards in energy, but for those with next to no part. Two that a screw axis sticks together on a face of the zone count as one.", "bands": [{"percent_of_the_conductivity": 19.7, "part_of_the_mean_Hall_coefficient_1e-10_m3_C": 3.7}, {"percent_of_the_conductivity": 37.6, "part_of_the_mean_Hall_coefficient_1e-10_m3_C": 4.88}, {"percent_of_the_conductivity": 42.7, "part_of_the_mean_Hall_coefficient_1e-10_m3_C": -5.08}]}, "magnetoresistance": {"about": "The rise of the resistivity in a field, in % and to no finer than 0.001, for equal paths. It depends only on the field times the path. A mean is over fields and currents along x, y and z. These values have no lab check.", "transverse_mean": {"r²SCAN": {"100 T nm": 0.76, "1000 T nm": 43.0}, "PBEsol": {"100 T nm": 0.71, "1000 T nm": 39.0}, "LAK": {"100 T nm": 0.9, "1000 T nm": 51.0}, "HSE06": {"100 T nm": 1.0, "1000 T nm": 62.0}, "r²SCAN with spin–orbit coupling": {"100 T nm": 0.57, "1000 T nm": 38.0}}, "longitudinal_mean": {"r²SCAN": {"100 T nm": 0.086, "1000 T nm": 1.4}, "PBEsol": {"100 T nm": 0.081, "1000 T nm": 1.4}, "LAK": {"100 T nm": 0.1, "1000 T nm": 1.4}, "HSE06": {"100 T nm": 0.094, "1000 T nm": 1.3}, "r²SCAN with spin–orbit coupling": {"100 T nm": 0.012, "1000 T nm": 0.23}}}, "Fermi_surface": {"r²SCAN": {"rho_lambda_1e-16_ohm_m2": 21.9, "mean_speed_1e5_m_s": 7.88, "ballistic_conductance_1e15_S_m2": {"(001)": 0.339, "(110)": 0.342, "(111)": 0.344}}, "PBEsol": {"rho_lambda_1e-16_ohm_m2": 19.0, "mean_speed_1e5_m_s": 7.87, "ballistic_conductance_1e15_S_m2": {"(001)": 0.391, "(110)": 0.394, "(111)": 0.397}}, "LAK": {"rho_lambda_1e-16_ohm_m2": 26.8, "mean_speed_1e5_m_s": 7.45, "ballistic_conductance_1e15_S_m2": {"(001)": 0.278, "(110)": 0.28, "(111)": 0.281}}, "HSE06": {"rho_lambda_1e-16_ohm_m2": 34.1, "mean_speed_1e5_m_s": 7.6, "ballistic_conductance_1e15_S_m2": {"(001)": 0.219, "(110)": 0.22, "(111)": 0.221}}, "r²SCAN with spin–orbit coupling": {"rho_lambda_1e-16_ohm_m2": 24.0, "mean_speed_1e5_m_s": 7.33, "ballistic_conductance_1e15_S_m2": {"(001)": 0.317, "(110)": 0.31, "(111)": 0.309}}}, "at_0_K": {"Hall_coefficient_1e-10_m3_C": {"r²SCAN": {"equal_mean_free_paths": 3.51, "equal_relaxation_times": 6.08}}, "largest_change_of_a_component_with_finer_meshes_and_sheets_in_r²SCAN": {"equal_mean_free_paths": {"1e-10_m3_C": 0.0, "percent_of_the_largest_component": 0.0}, "equal_relaxation_times": {"1e-10_m3_C": 0.005, "percent_of_the_largest_component": 0.1}}}, "copper_calculated_likewise": {"Hall_coefficient_at_295_K_1e-10_m3_C": {"with_the_phonons'_scattering": {"r²SCAN": -0.399, "PBEsol": -0.389, "RPBE": -0.477}, "equal_mean_free_paths": {"r²SCAN": -0.357, "PBEsol": -0.358, "LAK": -0.35, "HSE06": -0.375}, "equal_relaxation_times": {"r²SCAN": -0.452, "PBEsol": -0.453, "LAK": -0.444, "HSE06": -0.472}}, "transverse_magnetoresistance_at_100_T_nm_percent": {"r²SCAN": 0.027, "PBEsol": 0.027, "LAK": 0.027, "HSE06": 0.028}}, "structure_in_r²SCAN": {"conventional_cell": {"lengths_A": [3.0806, 3.0806, 3.0806], "angles_deg": [90.0, 90.0, 90.0]}, "primitive_vectors_A": [[3.0806, 0.0, 0.0], [0.0, 3.0806, 0.0], [0.0, 0.0, 3.0806]], "fractional_sites": [["Ti", 0.0, 0.0, 0.0], ["Os", 0.5, 0.5, 0.5]]}, "run_times": ["r²SCAN relaxation of the crystal, with a search for lower electronic states, in our DFT code (2 atoms): 28 s on 32 vCPUs (Intel Xeon).", "r²SCAN Fermi sheets at 295 K, with their orbits in a magnetic field, in our DFT code (2 atoms): 53 s on 16 vCPUs (Intel Xeon).", "r²SCAN Fermi sheets at 0 K, with their orbits in a magnetic field, in our DFT code, 2 runs (2 atoms): 4 to 11 s each on 16 vCPUs (AMD EPYC, Intel Xeon).", "PBEsol Fermi sheets at 295 K, with their orbits in a magnetic field, in our DFT code (2 atoms): 24 s on 16 vCPUs (Intel Xeon).", "LAK Fermi sheets at 295 K, with their orbits in a magnetic field, in our DFT code (2 atoms): 17 s on 16 vCPUs (Intel Xeon).", "HSE06 Fermi sheets at 295 K, with their orbits in a magnetic field, in our DFT code (2 atoms): 57 s on 16 vCPUs (Intel Xeon).", "r²SCAN with spin–orbit coupling Fermi sheets at 295 K, with their orbits in a magnetic field, in our DFT code (2 atoms): 24 s on 16 vCPUs (Intel Xeon).", "r²SCAN phonons and their Hall coefficient, in our DFT code (2 atoms): 397 s on 32 vCPUs (Intel Xeon).", "PBEsol relaxation of the crystal, with a search for lower electronic states, in our DFT code (2 atoms): 128 s on 32 vCPUs (Intel Xeon).", "PBEsol phonons and their Hall coefficient, in our DFT code (2 atoms): 155 s on 32 vCPUs (Intel Xeon).", "RPBE relaxation of the crystal, with a search for lower electronic states, in our DFT code (2 atoms): 16 s on 32 vCPUs (Intel Xeon).", "RPBE phonons and their Hall coefficient, in our DFT code (2 atoms): 291 s on 32 vCPUs (Intel Xeon)."]}